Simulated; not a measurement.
{"formula": "C12H8Ag2FeN8", "space_group": "C2/c", "property": "effective masses", "method": {"name": "r²SCAN+rVV10 without spin–orbit coupling or phonons, as the bare bands' conductivity masses, averaged over each edge's carriers at 300 K", "program": "The DFT code and BoltzTraP2 26.3.1"}, "notes": ["A carrier's mass is the harmonic mean over directions.", "The distance to the next band is the least at one k-point, among the states within 0.1 eV of the edge.", "Values are capped at 50 mₑ. A heavier mass is only rough, and the interpolation's noise can make it far too light.", "Coordinates of k are in the reciprocal axes of the conventional cell.", "The remaining notes are on the crystal's structure and ground state.", "The gap in r²SCAN+rVV10 is typically 20 to 30% too narrow, by our tests."], "caution": "Some of these results are doubtful; see the notes after them.", "values": {"electron_mass_mₑ": 6.3, "electron_masses_by_direction_mₑ": {"at 20° from [101]": 2.5, "along b": 20, "at 15° from [10−1]": 44}, "electron_density_of_states_mass_mₑ": 7.5, "effective_density_of_conduction_states_at_300_K_per_cm3": 5.1e+20, "conduction_bottom_at": "Γ", "distance_to_the_next_conduction_band_eV": 0.0, "hole_mass_mₑ": 8.8, "hole_masses_by_direction_mₑ": {"at 9° from c": 3.8, "at 9° from the normal to the bc plane": 13, "along b": "over 50"}, "hole_density_of_states_mass_mₑ": 8.7, "effective_density_of_valence_states_at_300_K_per_cm3": 6.4e+20, "valence_top_at": "zone-boundary point k = (0.5, 0.5, 0)", "distance_to_the_next_valence_band_eV": 0.0}, "structure": {"cell": {"a": 6.813, "b": 15.628, "c": 13.19, "beta": 97.88}, "sites": [["Ag", "4e", 0, 0.3302, 0.25], ["Ag", "4e", 0, 0.5131, 0.25], ["Fe", "4a", 0, 0, 0], ["C", "8f", 0.0467, 0.314, 0.9236], ["C", "8f", 0.0851, 0.1582, 0.1156], ["C", "8f", 0.1398, 0.257, 0.8659], ["C", "8f", 0.1507, 0.3865, 0.9596], ["C", "8f", 0.2139, 0.3795, 0.3681], ["C", "8f", 0.2348, 0.4831, 0.6676], ["N", "8f", 0.156, 0.0075, 0.392], ["N", "8f", 0.162, 0.0997, 0.0575], ["N", "8f", 0.1772, 0.0775, 0.5781], ["N", "8f", 0.1766, 0.2275, 0.1553], ["H", "8f", 0.0645, 0.1471, 0.3691], ["H", "8f", 0.102, 0.3032, 0.559], ["H", "8f", 0.0699, 0.1979, 0.8365], ["H", "8f", 0.0861, 0.4336, 1.0051]], "relaxed_in": "r²SCAN+rVV10", "starting_structure": "a measured one from the Crystallography Open Database"}, "ground_state": {"method": "r²SCAN+rVV10", "program": "dft", "energy_above_hull_meV_per_atom": 286, "magnetic_order": "none"}, "notes_on_the_results": {"notes": ["Holes, whose edge lies at the zone-boundary point k = (0.5, 0.5, 0): 3.80 mₑ at 9° from c, 13.1 at 9° from the normal to the bc plane and 300 along b, with a harmonic mean of 8.76. Their density-of-states mass, with all bands and valleys, is 8.70 mₑ. At the edge's own wavevector, the next band lies 0.10 eV lower. Among the states within 0.1 eV of the edge, that vertical distance falls to zero.", "HSE06 puts the valence top at zone-boundary point k = (0, 1, 0), so the holes' masses may differ from these.", "The gap of these bands, 1.79 eV, is well under HSE06's with spin–orbit coupling, 3.09, but HSE06 can overstate the gaps of such compounds, so either may be the nearer.", "The remaining notes are on the crystal's structure and ground state.", "Its volume ends 12% smaller and its cell's c ends 7% shorter than in the measured structure from which it began, which is beyond the usual error.", "An atom of Fe has a shortest bond of 1.89 Å, against 2.12 in the starting structure. So it may have ended in a lower spin state than the real crystal's, and then the structure, moments and gap aren't the real one's."], "on_the_method": {"known_error": "We have no test on bands as narrow as its electrons' and holes', whose masses depend strongly on the functional, and whose real carriers often hop as small polarons."}}, "run_times": {"this_property": ["r²SCAN+rVV10 single point with band energies, 7 runs (62 atoms, 16 k-points): from 10 s (bands at 1 k-point) to 1.7 min (bands at 320 k-points) on 16 vCPUs, summing to 6.6 min.", "BoltzTraP2, band interpolation and Boltzmann transport (62 atoms, 12 bands, 470 irreducible k-points): 14 s on 4 vCPUs (AMD EPYC).", "Together these used 1.8 vCPU-hours."]}}